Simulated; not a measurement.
{"property": "core-level binding energies and their shifts (XPS)", "surface": "bare CoSi₂(111), ending in a Si–Co–Si trilayer", "species": "CF3COOH (trifluoroacetic acid), after a reaction on the surface. It is split into OH (bonded to the surface's Co and Si) and C2F3O (bonded to the surface's Co and Si). Within the adsorbate 1 C–O bond opened.", "structure_from": "r²SCAN+rVV10 in our DFT code relaxed it, after a search with a learned potential. That search was for the whole adsorbate and met this product on the way, so other products may lie lower, and the barrier to it wasn't calculated. In that functional it lies at -2.16 eV from the clean slab and the free adsorbate.", "series": ["Core levels of the products of the adsorption of the carboxylic acids, RCOOH, on bare CoSi₂(111), ending in a Si–Co–Si trilayer, changing the group R", "Core levels of the products of the adsorption of CF3COOH on bare silicides and aluminides, changing the compound"], "slab": "The slab was cut from the bulk crystal, with 3 Si–Co–Si trilayers. The lowest is held at the bulk's places. Here its cell has 54 Si, 27 Co, 2 O, 2 C, 3 F and H in all, on 1.10 nm², which makes 0.91 of the added species per nm².", "definition": "A binding energy is the energy that takes one electron out of that atom's core shell, with the other electrons relaxed and the nuclei held, as in the main line of an X-ray photoelectron spectrum (XPS). It counts from the Fermi level. For a shift from a gas, the clean face's work function is added. A shift is this line less the other, so that a positive one is a higher binding energy. Its initial-state part is the change in the depth of the shell's Kohn–Sham level without a hole, and its final-state part is the rest, which is negative where the hole is better screened. Satellites, multiplets and vibrations are left out.", "method": "Plane-wave PAW DFT in VASP 6.6.1, in r²SCAN, RPBE and PBEsol, all on that one structure, with a cutoff of 450 eV, real-space projectors, Gaussian smearing of 0.15 eV, a shifted 3×3 mesh, and the Coulomb kernel cut off across the vacuum. The PAW files are Si_GW, Co, O, C, F and H. Each energy is the difference of two self-consistent total energies, with and without the hole (ΔSCF). The hole is spherical and has no spin, and the rest of the core is frozen. The runs have no spin. The electron goes to the Fermi level. Our own classical correction, for a charge and its mirror image with the calculated dipole, takes out the repulsion of the hole's periodic images. Charges are Bader's, from critic2, and count the hole's own. They're only a rough guide to a shift, since a hole makes its atom's basin swell, and the border between two atoms of one element moves easily. So a species' gain of Bader electrons overstates what the hole draws from the slab, most of all where its atom is bonded to the surface. A bond here is a distance within about 0.4 Å of the sum of two covalent radii.", "scale": "The calculation gives only differences, so each functional is made to match one measured line of each element, which no shift depends on: O 1s at 539.9 eV in H2O gas (as given by Ozaki et al., 2016); C 1s at 290.84 eV in CH4 gas (as given by Wang and Chong, 2025); F 1s at 694.31 eV in HF gas (as given by Beach, 1985); Co 2p3/2 at 778.06 eV from the Fermi level in CoTe₂ (as given by Shelke et al., 2025); Si 2p3/2 at 107.1 eV in SiH4 gas (our estimate from the 107.3 eV that Ozaki et al., 2016 give for Si 2p, which we take for the doublet's centre).", "known_errors": "Our lab check was on faces of metals, clean and with atoms or small molecules. r²SCAN missed 19 measured shifts of the substrate's own top atoms by 0.07 eV on average, or 20% of their mean size (RPBE by 0.06 eV and PBEsol by 0.06 eV), and by 0.1 at most, and had the right sign in 15 of the 15 of 0.2 eV or more. It missed 34 binding energies by 0.20 eV on average, or 0.05% (RPBE by 0.26 eV and PBEsol by 0.27 eV), and by 0.7 at most. In a change of those from one species or surface to another it missed by 0.29 eV, or 23% of the changes' mean size. That met our own marks. It had no case like this one, with such a species on this sort of substrate, so these values' errors may be larger. The scale of Co is set in a metallic crystal, and carries over to other materials less well. On such scales r²SCAN's binding energies of gases were off from measurements by -0.1 to +0.1 eV for Sn, -1.2 to -0.3 eV for Ti, -1.1 to -0.3 eV for Cr, +0.3 to +0.4 eV for Fe and +0.2 to +0.9 eV for Co (at most 0.3%), and no other element was tested. A distance between such a line and another element's has that error too, and shifts between like compounds should be surer. On the molecules by which we chose the PAW files, r²SCAN's shifts differed on average from those of all-electron PySCF, whose whole core relaxes, by 0.03 eV for O (2%; 8 molecules; 0.05 eV in the final-state part alone), 0.05 eV for C (1%; 10 molecules; 0.03 eV in the final-state part alone), 0.03 eV for F (3%; 8 molecules; 0.01 eV in the final-state part alone), 0.04 eV for Co (5%; 2 molecules; 0.17 eV in the final-state part alone) and 0.18 eV for Si (7%; 6 molecules; 0.11 eV in the final-state part alone). In tests on Al, Cu or Ru, a line moved by 0.02 eV on average and 0.07 at most with the holes twice as far apart, at the same coverage (6 holes, in PBEsol); by 0.01 eV on average and 0.02 at most with a finer k-mesh (6 holes, in PBEsol); by 0.04 eV on average and 0.14 at most with a cutoff of 600 eV and exact projectors (6 holes, in r²SCAN). At the top of a tall species the holes' distance moved one by 0.11 eV. No thicker slab of a metal was tested. No shift of a surface species from a free molecule was checked against measurements, and such a one also has the error of the face's vacuum level. The lines are for this coverage, and include the field of the species in the other cells. In three PBEsol tests outside metals, a quarter of the coverage moved a line by 0.14 to 0.37 eV, or 14 to 27% of the species' change to the vacuum level. A line also depends on its structure: bonds 0.02 Å shorter moved one molecule's Hf 4f by 0.22 eV.", "substrate": {"about": "Its own lines are of a hole in a supercell of 81 atoms of the bulk crystal, at the slab's calculated lattice. The scales' crystals have lattices of their own, so even a pure metal's line can differ a little from the one that sets its scale.", "binding_energy_eV": {"Co 2p3/2": {"r²SCAN": 778.54, "RPBE": 778.61, "PBEsol": 778.59}, "Si 2p3/2": {"r²SCAN": 99.39, "RPBE": 99.5, "PBEsol": 99.58}}, "clean_face's_work_function_eV": {"r²SCAN": 5.29, "RPBE": 5.06, "PBEsol": 5.2}, "work_function_with_the_species_in_r²SCAN_eV": 5.21}, "lines": [{"line": "O 1s", "atom": "O1", "which_is": "O in OH, bonded to H, and to Si and Co of the surface", "atoms_like_it_with_itself": 1, "bond_lengths_ang": {"H": [0.97], "surface Si": [1.71], "surface Co": [2.14]}, "height_over_the_clean_face's_outermost_heavy_atom_ang": 1.3, "binding_energy_eV": {"r²SCAN": 531.98, "RPBE": 531.94, "PBEsol": 532.05}, "shifts": [{"from": "free CF3COOH's O bonded to H and C", "eV": {"r²SCAN": -4.1, "RPBE": -4.17, "PBEsol": -4.07}, "initial-state_part_in_r²SCAN_eV": -0.45, "final-state_part_in_r²SCAN_eV": -3.65}], "in_r²SCAN": {"bader_charge_without_and_with_the_hole_e": [-1.42, -0.94], "species'_gain_of_bader_electrons_with_the_hole": 0.44, "correction_for_the_hole's_images_already_included_eV": -0.01}}, {"line": "C 1s", "atom": "C2", "which_is": "C in C2F3O, bonded to O and C, and to Co of the surface", "atoms_like_it_with_itself": 1, "bond_lengths_ang": {"O": [1.31], "C": [1.54], "surface Co": [1.83]}, "height_over_the_clean_face's_outermost_heavy_atom_ang": 1.3, "binding_energy_eV": {"r²SCAN": 285.01, "RPBE": 284.97, "PBEsol": 285.17}, "shifts": [{"from": "free CF3COOH's C bonded to 2 O and C", "eV": {"r²SCAN": -6.09, "RPBE": -5.99, "PBEsol": -5.88}, "initial-state_part_in_r²SCAN_eV": -0.79, "final-state_part_in_r²SCAN_eV": -5.3}], "in_r²SCAN": {"bader_charge_without_and_with_the_hole_e": [0.53, -0.31], "species'_gain_of_bader_electrons_with_the_hole": 1.13, "correction_for_the_hole's_images_already_included_eV": 0.0}}, {"line": "F 1s", "atom": "F3", "which_is": "F in C2F3O, bonded to C", "atoms_like_it_with_itself": 3, "bond_lengths_ang": {"C": [1.34]}, "height_over_the_clean_face's_outermost_heavy_atom_ang": 3.2, "binding_energy_eV": {"r²SCAN": 687.14, "RPBE": 687.08, "PBEsol": 687.14}, "shifts": [{"from": "free CF3COOH's F bonded to C", "eV": {"r²SCAN": -2.14, "RPBE": -2.22, "PBEsol": -2.19}, "initial-state_part_in_r²SCAN_eV": 0.18, "final-state_part_in_r²SCAN_eV": -2.32}], "in_r²SCAN": {"bader_charge_without_and_with_the_hole_e": [-0.66, 0.04], "species'_gain_of_bader_electrons_with_the_hole": 0.58, "range_of_the_like_atoms'_initial-state_shifts_from_this_one_eV": [-0.03, 0.12], "correction_for_the_hole's_images_already_included_eV": -0.13}}, {"line": "O 1s", "atom": "O4", "which_is": "O in C2F3O, bonded to C, and to Si of the surface", "atoms_like_it_with_itself": 1, "bond_lengths_ang": {"C": [1.31], "surface Si": [1.77]}, "height_over_the_clean_face's_outermost_heavy_atom_ang": 1.6, "binding_energy_eV": {"r²SCAN": 531.78, "RPBE": 531.75, "PBEsol": 531.89}, "shifts": [{"from": "free CF3COOH's O bonded to C", "eV": {"r²SCAN": -2.39, "RPBE": -2.47, "PBEsol": -2.39}, "initial-state_part_in_r²SCAN_eV": 1.53, "final-state_part_in_r²SCAN_eV": -3.92}], "in_r²SCAN": {"bader_charge_without_and_with_the_hole_e": [-1.31, -0.83], "species'_gain_of_bader_electrons_with_the_hole": 0.77, "correction_for_the_hole's_images_already_included_eV": 0.0}}, {"line": "C 1s", "atom": "C5", "which_is": "C in C2F3O, bonded to 3 F and C", "atoms_like_it_with_itself": 1, "bond_lengths_ang": {"F": [1.33, 1.34, 1.34], "C": [1.54]}, "height_over_the_clean_face's_outermost_heavy_atom_ang": 2.6, "binding_energy_eV": {"r²SCAN": 291.26, "RPBE": 291.01, "PBEsol": 291.1}, "shifts": [{"from": "free CF3COOH's C bonded to 3 F and C", "eV": {"r²SCAN": -2.58, "RPBE": -2.65, "PBEsol": -2.62}, "initial-state_part_in_r²SCAN_eV": 0.09, "final-state_part_in_r²SCAN_eV": -2.67}], "in_r²SCAN": {"bader_charge_without_and_with_the_hole_e": [1.87, 0.85], "species'_gain_of_bader_electrons_with_the_hole": 0.72, "correction_for_the_hole's_images_already_included_eV": -0.06}}, {"line": "Co 2p3/2", "atom": "Co6", "which_is": "surface Co bonded to 7 Si, and to C of the species", "atoms_like_it_with_itself": 1, "bond_lengths_ang": {"Si": "2.20 to 2.45", "species C": [1.83]}, "height_over_the_clean_face's_outermost_heavy_atom_ang": -0.4, "binding_energy_eV": {"r²SCAN": 779.03, "RPBE": 779.05, "PBEsol": 779.04}, "shifts": [{"from": "the substrate's own line", "eV": {"r²SCAN": 0.49, "RPBE": 0.45, "PBEsol": 0.44}, "initial-state_part_in_r²SCAN_eV": 0.56, "final-state_part_in_r²SCAN_eV": -0.07}], "in_r²SCAN": {"bader_charge_without_and_with_the_hole_e": [-0.81, -0.61], "correction_for_the_hole's_images_already_included_eV": 0.0}}, {"line": "Si 2p3/2", "atom": "Si7", "which_is": "surface Si bonded to 3 Co and 3 Si, and to O of the species", "atoms_like_it_with_itself": 1, "bond_lengths_ang": {"Co": [2.23, 2.23, 2.35], "Si": [2.53, 2.57, 2.61], "species O": [1.77]}, "height_over_the_clean_face's_outermost_heavy_atom_ang": -0.1, "binding_energy_eV": {"r²SCAN": 99.75, "RPBE": 99.81, "PBEsol": 99.89}, "shifts": [{"from": "the substrate's own line", "eV": {"r²SCAN": 0.36, "RPBE": 0.31, "PBEsol": 0.31}, "initial-state_part_in_r²SCAN_eV": 0.3, "final-state_part_in_r²SCAN_eV": 0.06}], "in_r²SCAN": {"bader_charge_without_and_with_the_hole_e": [1.11, 0.26], "correction_for_the_hole's_images_already_included_eV": 0.0}}, {"line": "Co 2p3/2", "atom": "Co8", "which_is": "surface Co bonded to 7 Si, and to O of the species", "atoms_like_it_with_itself": 1, "bond_lengths_ang": {"Si": "2.30 to 2.37", "species O": [2.14]}, "height_over_the_clean_face's_outermost_heavy_atom_ang": -0.5, "binding_energy_eV": {"r²SCAN": 778.22, "RPBE": 778.27, "PBEsol": 778.28}, "shifts": [{"from": "the substrate's own line", "eV": {"r²SCAN": -0.32, "RPBE": -0.34, "PBEsol": -0.31}, "initial-state_part_in_r²SCAN_eV": -0.1, "final-state_part_in_r²SCAN_eV": -0.22}], "in_r²SCAN": {"bader_charge_without_and_with_the_hole_e": [-0.74, -0.5], "correction_for_the_hole's_images_already_included_eV": 0.0}}, {"line": "Si 2p3/2", "atom": "Si9", "which_is": "surface Si bonded to 3 Co and 2 Si, and to O of the species", "atoms_like_it_with_itself": 1, "bond_lengths_ang": {"Co": [2.19, 2.2, 2.33], "Si": [2.58, 2.59], "species O": [1.71]}, "height_over_the_clean_face's_outermost_heavy_atom_ang": 0.0, "binding_energy_eV": {"r²SCAN": 99.79, "RPBE": 99.86, "PBEsol": 99.93}, "shifts": [{"from": "the substrate's own line", "eV": {"r²SCAN": 0.4, "RPBE": 0.36, "PBEsol": 0.36}, "initial-state_part_in_r²SCAN_eV": 0.32, "final-state_part_in_r²SCAN_eV": 0.08}], "in_r²SCAN": {"bader_charge_without_and_with_the_hole_e": [1.27, 0.4], "correction_for_the_hole's_images_already_included_eV": 0.0}}], "agreement_of_the_functionals": {"shifts_whose_sign_they_agree_on": 9, "shifts_whose_sign_they_disagree_on": 0, "their_mean_span": "0.08 eV, or 4% of the shifts' mean size"}, "clean_face's_top_atoms'_binding_energies_in_r²SCAN_eV": ["Si bonded to 3 Co and 3 Si, 0.0 Å deep: 98.54", "Co bonded to 7 Si, 0.7 Å deep: 778.24", "Si bonded to 4 Co and 3 Si, 1.4 Å deep: 99.23", "Si bonded to 4 Co, 2.9 Å deep: 99.33"], "structure": {"about": "In Å, with z along the outward normal. The atoms with lines are numbered, and the rest of the species and the slab's nearest atoms follow.", "cell_ang": [[11.259, 0.0, 0.0], [-5.629, 9.75, 0.0], [0.0, 0.0, 22.0]], "atoms": ["O1 0.00 0.00 0.00", "C2 -0.51 -2.97 0.05", "F3 -1.77 -3.70 1.91", "O4 0.58 -3.64 0.32", "C5 -1.21 -2.60 1.37", "Co6 -0.90 -2.70 -1.72", "Si7 1.09 -3.89 -1.35", "Co8 1.03 0.54 -1.79", "Si9 -0.98 -0.54 -1.29", "F -0.35 -2.09 2.25", "F -2.18 -1.70 1.18", "H -0.32 0.79 0.46", "Co -2.76 0.51 -2.02", "Co 1.01 -5.99 -2.08", "Co 2.88 -2.74 -2.02", "Si -2.83 -3.85 -1.28", "Si 2.96 -0.60 -1.32", "Si 2.87 1.60 -2.72", "Si 1.07 2.79 -1.27", "Si 0.98 -1.64 -2.67", "Si -0.86 1.60 -2.74", "Si 1.02 0.52 -4.16", "Si -2.79 -1.68 -2.74", "Si -0.87 -4.85 -2.72", "Si -0.88 -2.72 -4.17", "Si 2.94 -4.92 -2.73", "Si 2.85 -7.08 -1.35"]}, "run_times": ["the ground state of a slab in VASP, in PBEsol and then RPBE and then r²SCAN (89 atoms): 2,375 s on 16 vCPUs (AMD EPYC).", "a core hole of a slab in VASP, in PBEsol and then RPBE and then r²SCAN, 9 runs (89 atoms): 1,072 to 2,524 s each on 16 vCPUs (AMD EPYC, Intel Xeon)."]}